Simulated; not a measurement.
{"formula": "TiFeP", "space_group": "P-62m", "property": "relaxed structure and formation energy", "method": {"name": "r²SCAN", "program": "dft", "known_error": "On magnetic metals in our tests, it missed measured formation enthalpies by 0.08 eV per atom and volumes by 2% on average. Its competing phases and elements may have used one too. Put on one zero, their energies agreed within 0.13 meV per atom in nine of ten, but about one magnetic run in fifty ended in another state."}, "notes": ["A learned potential took the relaxation's first steps, and DFT finished it. No distortion of lower symmetry was looked for, except any that an order of spins or orbitals brings, so the crystal may be unstable against one.", "The hull is built from a list of measured and predicted phases of these elements, in the same method. Most of those were relaxed by a learned potential and then loosely by DFT, which in a few left the potential's cell as it was.", "In our tests the cohesive energies of 22 transition metals missed by 0.4 eV per atom on average, and a compound carries its elements' errors in proportion.", "The states at the Fermi level are averaged over about 0.1 eV.", "A label such as P1 counts that element's sites, in the structure's order.", "r²SCAN puts the magnetic metals Cr, Fe and Co too low in energy beside many of their compounds, so one that has been made can seem unstable, most of all where that element is among its competing phases. In our tests, the formation energies of CoSb, Co₂P, Zr₂Co, HfCo₂, FeGe, FeSi and Cr₃Si lay about 0.1 to 0.2 eV per atom above measured ones, but those of Pt's alloys with Cr or Fe (CrPt₃, FePt, FePt₃ and Fe₃Pt) lay about as far below.", "r²SCAN can give a metal moments that are too large, or that the real one lacks, and can choose the wrong order."], "caution": "Some of these results are doubtful; see the notes after them.", "structure": {"cell": {"a": 6.195, "c": 3.384}, "sites": [["Ti", "3f", 0.4077, 0, 0], ["Fe", "3g", 0.7463, 0, 0.5], ["P", "1a", 0, 0, 0], ["P", "2d", "1/3", "2/3", 0.5]], "relaxed_in": "r²SCAN", "before_relaxation": {"source": "a calculated one from the Materials Project", "space_group": "P-62m", "cell": {"a": 5.908, "c": 3.543}, "sites": [["Ti", "3f", 0.4212, 0, 0], ["Fe", "3g", 0.7566, 0, 0.5], ["P", "1a", 0, 0, 0], ["P", "2d", "1/3", "2/3", 0.5]]}}, "values": {"formation_energy_eV_per_atom": -1.001, "energy_above_hull_meV_per_atom": 0, "cohesive_energy_eV_per_atom": 5.25, "band_gap_eV": 0.0, "states_at_fermi_level_per_eV_per_atom": 0.42, "unenhanced_sommerfeld_coefficient_mJ_per_K2_per_mol_of_atoms": 1.0, "density_g_per_cm3": 5.97, "volume_Å3_per_atom": 12.5, "magnetic_order": "antiferromagnetic", "kind_of_order_is_decided_in_this_method": true, "net_moment_μB_per_formula_unit": 0.0, "dimensions_of_bonding": 3, "is_polar": false, "nearest_neighbours_Å": {"Fe–P": 2.31, "Ti–P": 2.53}, "neighbours": {"Ti": "5 P at 2.53 Å, 6 Fe (2 at 2.69 and 4 at 2.78 Å) and 4 Ti at 3.25 Å", "Fe": "4 P (2 at 2.31 and 2 at 2.35 Å), 6 Ti (2 at 2.69 and 4 at 2.78 Å) and 2 Fe at 2.72 Å [FeP₄ tetrahedron, angles 94 to 116°]", "P1": "6 Fe at 2.31 Å and 3 Ti at 2.53 Å [PFe₆Ti₃ tricapped trigonal prism]", "P2": "3 Fe at 2.35 Å and 6 Ti at 2.53 Å [PFe₃Ti₆ tricapped trigonal prism]"}, "lowest_mixture_of_other_formulas": [{"formula": "Ti3Fe5P4", "space_group": "Pm", "share_of_atoms": 0.571, "formation_energy_eV_per_atom": -0.805, "structure_is_from": "the Materials Project"}, {"formula": "Ti4Fe2P3", "space_group": "Amm2", "share_of_atoms": 0.429, "formation_energy_eV_per_atom": -1.04, "structure_is_from": "the Materials Project"}], "energy_above_that_mixture_meV_per_atom": -95}, "notes_on_the_results": {"notes": ["The formation energy is relative to ω-Ti (lower in r²SCAN than its usual form), ferromagnetic bcc Fe and black P (measured enthalpies start from red P or else from white P, which lies higher).", "An estimate puts this formula's other structure higher. It rests on a stored DFT result in the DFT code's r²SCAN.", "A non-collinear magnetic order, of which none was calculated, is likely to be lower.", "In its magnetic order, a distortion shifts atoms by up to 0.02 Å, which is averaged out in the structure that is given."]}, "run_times": {"relaxation_and_ground_state": ["r²SCAN single point, 6 runs (9 atoms): from 10 s (112 k-points, spin-polarised) to 30 s (960 k-points, spin-polarised) on 4 vCPUs (AMD EPYC), summing to 1.8 min.", "r²SCAN single point, 13 runs (spin-polarised): from 10 s (18 atoms, 294 k-points, light settings) to 33 s (18 atoms, 288 k-points, light settings) on 16 vCPUs (AMD EPYC), summing to 4.7 min.", "r²SCAN relaxation, 3 runs (spin-polarised): from 14 s (9 atoms, 539 k-points, 7 steps) to 46 s (18 atoms, 180 k-points, 7 steps) on 16 vCPUs (AMD EPYC), summing to 83 s.", "r²SCAN relaxation (9 atoms, 396 k-points, 6 steps): 19 s on 4 vCPUs (AMD EPYC).", "r²SCAN single point, 2 runs (9 atoms, spin-polarised, light settings): 35 s (396 k-points) and 42 s (432 k-points) on 4 vCPUs (AMD EPYC).", "r²SCAN single point with band energies (18 atoms, 396 k-points, bands at 197 k-points, spin-polarised): 81 s on 16 vCPUs (AMD EPYC).", "Together these used 2.2 vCPU-hours."]}}